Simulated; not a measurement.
{"formula": "Ba2B10O17", "space_group": "P-1", "property": "relaxed structure and ground state", "method": {"name": "PBE+D3", "program": "dft", "in_general": "The crystal is relaxed with density functional theory in a plane-wave PAW code, using PBE+D3, with spin. That is PBE, a GGA functional, with the D3(BJ) correction for dispersion forces. DFT starts from a learned potential's guess (PET-MAD or PET-OMat) where that lies near the starting structure, and from the starting structure too where the guess goes far. A few collinear magnetic orders are tried wherever a moment survives, and the relaxation keeps the starting symmetry unless such an order lowers it. All this is at 0 K, for perfectly ordered crystals, without zero-point energy, spin–orbit coupling or a Hubbard U."}, "values": {"volume_Å3_per_atom": 10.93, "density_g_per_cm3": 3.43, "formation_energy_eV_per_atom": -2.609, "band_gap_eV": 5.85, "least_direct_gap_eV": 5.92, "magnetic_order": "none"}, "structure": {"cell": {"a": 6.759, "b": 9.954, "c": 10.175, "alpha": 76.08, "beta": 82.76, "gamma": 72.99}, "sites": [["Ba", "2i", 0.2285, 0.4777, 0.21], ["Ba", "2i", 0.2491, 0.0211, 0.2779], ["B", "2i", 0.0148, 0.7691, 0.4746], ["B", "2i", 0.1344, 0.2497, 0.9796], ["B", "2i", 0.218, 0.7077, 0.8833], ["B", "2i", 0.2376, 0.5043, 0.5313], ["B", "2i", 0.246, 0.1075, 0.6975], ["B", "2i", 0.2717, 0.9902, 0.9523], ["B", "2i", 0.2732, 0.7992, 0.6298], ["B", "2i", 0.3023, 0.3891, 0.7833], ["B", "2i", 0.3571, 0.2434, 0.4763], ["B", "2i", 0.5061, 0.7285, 0.0092], ["O", "2i", 0.0493, 0.134, 0.6604], ["O", "2i", 0.0743, 0.6674, 0.9795], ["O", "2i", 0.1369, 0.0965, 0.009], ["O", "2i", 0.122, 0.6245, 0.4491], ["O", "2i", 0.1596, 0.3125, 0.8326], ["O", "2i", 0.1558, 0.7761, 0.7534], ["O", "2i", 0.1666, 0.2298, 0.4296], ["O", "2i", 0.1681, 0.8308, 0.5148], ["O", "2i", 0.2534, 0.4973, 0.6674], ["O", "2i", 0.2909, 0.2652, 0.0561], ["O", "2i", 0.3217, 0.0085, 0.8145], ["O", "2i", 0.3675, 0.8656, 0.0383], ["O", "2i", 0.3448, 0.3955, 0.4683], ["O", "2i", 0.3976, 0.1575, 0.6141], ["O", "2i", 0.4189, 0.6706, 0.9165], ["O", "2i", 0.4748, 0.8021, 0.626], ["O", "2i", 0.4698, 0.3742, 0.8531]], "relaxed_in": "PBE+D3", "starting_structure": "a measured one from the Crystallography Open Database", "before_relaxation": {"space_group": "P-1", "cell": {"a": 6.713, "b": 9.87, "c": 10, "alpha": 76.86, "beta": 83.2, "gamma": 73.33}, "sites": [["Ba", "2i", 0.2269, 0.4766, 0.2026], ["Ba", "2i", 0.2517, 0.0198, 0.2783], ["B", "2i", 0.0182, 0.7677, 0.4733], ["B", "2i", 0.1418, 0.2532, 0.9828], ["B", "2i", 0.2059, 0.7041, 0.8825], ["B", "2i", 0.2378, 0.5043, 0.5288], ["B", "2i", 0.2439, 0.1106, 0.6989], ["B", "2i", 0.2587, 0.995, 0.9553], ["B", "2i", 0.2772, 0.8027, 0.6299], ["B", "2i", 0.3035, 0.3872, 0.7813], ["B", "2i", 0.3543, 0.2433, 0.4757], ["B", "2i", 0.487, 0.7331, 0.0173], ["O", "2i", 0.0475, 0.135, 0.6623], ["O", "2i", 0.0517, 0.6559, 0.9628], ["O", "2i", 0.123, 0.1037, 0.0101], ["O", "2i", 0.1233, 0.6236, 0.4456], ["O", "2i", 0.1565, 0.3162, 0.8349], ["O", "2i", 0.157, 0.7825, 0.7529], ["O", "2i", 0.1627, 0.2303, 0.429], ["O", "2i", 0.1735, 0.8308, 0.5133], ["O", "2i", 0.248, 0.4976, 0.6664], ["O", "2i", 0.3154, 0.2558, 0.0539], ["O", "2i", 0.3202, 0.0135, 0.8183], ["O", "2i", 0.3457, 0.8702, 0.0435], ["O", "2i", 0.3471, 0.3961, 0.4653], ["O", "2i", 0.3942, 0.1611, 0.6153], ["O", "2i", 0.3974, 0.6653, 0.9311], ["O", "2i", 0.4782, 0.8061, 0.6269], ["O", "2i", 0.4793, 0.3664, 0.8446]]}}, "measured": ["Measured at an unlisted temperature: a = 6.713 Å, b = 9.870 Å, c = 10.000 Å, α = 76.86°, β = 83.20° and γ = 73.33° (Liu et al., Dalton Transactions, 2014; COD 7031260). The relaxed volume is 2.8% larger. In the measured cell, the relaxed fractional coordinates put every atom within 0.30 Å of its measured place."], "notes_on_the_results": {"notes": ["Relaxed Ba₂B₁₀O₁₇: space group P-1, 58 atoms in the primitive cell, 10.93 Å³ per atom, 3.43 g/cm³", "Neighbours: Ba1 and Ba2 have 10 O at 2.70 to 3.30 Å [1 more O at 3.46 to 3.48 Å]. B1, B2, B9 and B10 have 4 O at 1.45 to 1.52 Å. B3, B4, B5, B6, B7 and B8 have 3 O at 1.36 to 1.41 Å. O1, O2, O3, O4, O5, O6, O8, O11, O15 and O17 have 2 B at 1.36 to 1.52 Å (118 to 137° apart) and 1 Ba at 2.74 to 3.04 Å. O7 and O10 have 2 B at 1.45 to 1.48 Å (119 to 120° apart) and 2 Ba at 2.77 to 3.00 Å. O9 and O12 have 2 B at 1.37 to 1.48 Å (131 to 136° apart) and 1 Ba at 3.10 to 3.30 Å. O13 and O14 have 2 B at 1.37 to 1.47 Å (122 to 139° apart) and 1 Ba at 2.70 Å. O16 has 2 B at 1.37 and 1.49 Å (127° apart) and 2 Ba at 3.15 and 3.28 Å. The shortest Ba–B distance is 3.15 Å.", "Formation energy: −2.609 eV per atom, from bcc Ba (space group Im-3m), α-rhombohedral B (space group R-3m) and O₂ molecules.", "Magnetism: no moments survive from a start with parallel spins.", "Band gap (PBE+D3): 5.85 eV, indirect, from the zone-boundary point k = (0.5, 0, 0) to Γ. The least direct gap is 5.92 eV, at Γ. Here k is in the reciprocal axes of the conventional cell."]}, "run_times": {"this_calculation": ["The learned potential PET-MAD, first guess at the structure, which DFT may not use (58 atoms): 33 s on 4 vCPUs (AMD EPYC).", "PBE+D3 single point, 2 runs (58 atoms): 13 s (18 k-points, spin-polarised) and 23 s (72 k-points) on 16 vCPUs (AMD EPYC).", "PBE+D3 relaxation (58 atoms, 18 k-points, 8 steps): 38 s on 16 vCPUs (AMD EPYC).", "PBE+D3 single point with band energies, 3 runs (58 atoms, 18 k-points): from 18 s (bands at 15 k-points) to 27 s (bands at 44 k-points) on 16 vCPUs, summing to 72 s.", "s-dftd3, D3 dispersion energies at several volumes (58 atoms): 1 s on 4 vCPUs (Intel Xeon).", "Together these used 41 vCPU-minutes."]}}